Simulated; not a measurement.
{"formula": "Np2O2Cl4F", "space_group": "C2/m", "property": "Bader charges", "method": {"name": "r²SCAN+U (U = 1 eV on Np), with Bader's analysis of the density", "program": "our DFT code", "known_error": "In our tests on over 100 crystals, our DFT code's and VASP's mean charges of an element differed by 0.01 e in the median, and by about 0.3 e at most, in perchlorates, where our DFT code's match a calculation with all the electrons."}, "notes": ["Sites are numbered by element in the order of the structure's list, and are given only where an element's atoms differ by 0.05 e or more.", "A Bader charge is not an oxidation state: in a salt it's usually smaller, and in an alloy it also counts how the atoms share the space.", "Our own script averages the atoms' charges, and gives any maximum of the density on a bond between two like atoms of a non-metal or metalloid to those atoms.", "The values leave out spin–orbit coupling.", "The remaining notes are on the crystal's structure and ground state.", "The ground state's moments on neptunium are the spins alone, without the orbital moments that spin–orbit coupling brings. The real moments on neptunium, and their order, may be quite different, or they may vanish.", "r²SCAN+U can choose the wrong magnetic order, or give one to a crystal that really has none.", "With a U, an order of the f orbitals can distort a crystal far more than it really does."], "caution": "The crystal's structure or ground state is in some doubt; see the notes after the results.", "structure": {"cell": {"a": 12.266, "b": 8.403, "c": 8.251, "beta": 96.73}, "sites": [["Np", "4i", 0.1852, 0, 0.2433], ["Np", "4i", 0.1868, 0, 0.7427], ["O", "4i", 0.1736, 0, 0.4698], ["O", "4i", 0.1972, 0, 0.0181], ["Cl", "8j", 0.1263, 0.3138, 0.1994], ["Cl", "8j", 0.1288, 0.3053, 0.6841], ["F", "4i", 0.0107, 0, 0.7757]], "relaxed_in": "r²SCAN+U (U = 1 eV on Np)", "starting_structure": "a calculated one, made by putting other elements into a structure from the Materials Project or the Crystallography Open Database and relaxing it with the learned potential PET-OMat"}, "values": {"mean_charges_e": {"Np": 2.63, "O": -1.02, "Cl": -0.62, "F": -0.74}, "charges_of_unlike_sites_e": {"Np1": 2.68, "Np2": 2.58}, "mean_basin_volumes_Å3": {"Np": 16.9, "O": 16.4, "Cl": 30.8, "F": 15.7}}, "ground_state": {"method": "r²SCAN+U", "program": "our DFT code", "energy_above_hull_meV_per_atom": 0, "magnetic_order": "ferromagnetic", "kind_of_order_is_decided_in_this_method": false}, "notes_on_the_results": {"notes": ["The basins leave out 3% of the cell, where the density is under 0.001 electrons per bohr³.", "The remaining notes are on the crystal's structure and ground state.", "The crystal's relaxation began in space group Cmmm with 9 atoms in the primitive cell, and didn't keep that symmetry.", "The magnetic order is undecided, since the lowest states are too close to rank with confidence.", "The gap depends on the order: in r²SCAN+U and on the same k-points, another state, with opposed spins and no net moment, has a gap that is 0.14 eV wider."]}, "run_times": {"this_property": ["Our DFT code, r²SCAN+U single point with Bader charges (36 atoms, 50 k-points, spin-polarised): 5.7 min on 16 vCPUs (Intel Xeon)."]}}